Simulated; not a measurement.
{"formula": "K2LaUS4", "space_group": "P2/m", "property": "magnetic ground state among collinear orders", "method": {"name": "r²SCAN+rVV10", "program": "dft", "known_error": "On compounds of Ce, Yb and the actinides in our tests, it told rightly whether a magnet has a net moment or is an antiferromagnet in 29 of 41, and gave moments to 30 of 43 that have no magnetic order. Its competing phases and elements may have used any of our builds. Put on one zero, their energies agreed within 0.13 meV per atom in nine of ten, but about one magnetic run in fifty ended in another state."}, "notes": ["The moments are spins alone, and a site's is that within a sphere whose radius is about 0.4 of its atom's shortest bond.", "The values with spin–orbit coupling rest on a further run, with no atom moved and the spins started along c. All the others leave it out. A small change in an actinide's spin doesn't show that the coupling matters little.", "A partly filled 5f shell has several states in r²SCAN, and a calculation can end in one that is up to 0.1 eV per atom above the lowest, with another gap and another ranking of the magnetic orders.", "The moments on uranium are the spins alone, without the orbital moment, which opposes the spin and is usually as large or larger. The real moments on uranium, and their order, may be quite different, or they may vanish.", "r²SCAN puts the filled 5f levels of uranium too high and the empty ones too low, so the real gap may be much wider than r²SCAN's."], "caution": "Some of these results are doubtful; see the notes after them.", "values": {"magnetic_order": "ferromagnetic", "kind_of_order_is_decided_in_this_method": false, "net_moment_μB_per_formula_unit": 3.0, "magnetisation_T": 0.16, "site_moments_μB": {"La": 0.04, "U": 2.58}, "with_spin_orbit": {"sizes_of_spin_moments_μB": {"U": 2.42}, "net_spin_moment_μB_per_formula_unit": 2.88}, "without_it_on_the_same_k_points": {"sizes_of_spin_moments_μB": {"U": 2.58}, "net_spin_moment_μB_per_formula_unit": 3.0}}, "structure": {"cell": {"a": 7.292, "b": 4.208, "c": 7.665, "beta": 108.54}, "sites": [["K", "1a", 0, 0, 0], ["K", "1e", 0.5, 0.5, 0], ["La", "1f", 0, 0.5, 0.5], ["U", "1g", 0.5, 0, 0.5], ["S", "2m", 0.2435, 0, 0.7122], ["S", "2n", 0.2704, 0.5, 0.2913]], "relaxed_in": "r²SCAN+rVV10", "starting_structure": "a calculated one from the Alexandria database"}, "ground_state": {"method": "r²SCAN+rVV10", "program": "dft", "energy_above_hull_meV_per_atom": 5}, "notes_on_the_results": {"notes": ["By their coarse meshes of k-points, the list's energies can be several meV off.", "The magnetic order is undecided, since the lowest states are too close to rank with confidence. One of them has opposed spins and no net moment, and the values are for another.", "This is the lowest state found from ten collinear starts. The list's distances and energies, per U, are from rougher runs with fewer k-points, on the structure relaxed from parallel spins. With the full k-points, and relaxed only where that promised a gain, the best other state of short period (spins opposed in none of the pairs at 4.21 Å, none at 7.29 Å and all at 7.66 Å) lies 0.1 meV per U higher. An order that turns over less often, as with two layers up and two down, or unevenly, as with one spin in four, lies closer to parallel spins, at +0.1 meV per U with the full k-points, but isn't counted as the best other state. The list leaves out further states, from +23 up."]}}